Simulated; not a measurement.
{"formula": "TaNiP2", "space_group": "Pnma", "property": "Bader charges", "method": {"name": "r²SCAN, with Bader's analysis of the density", "program": "our DFT code", "known_error": "In our tests on over 100 crystals, our DFT code's and VASP's mean charges of an element differed by 0.01 e in the median, and by about 0.3 e at most, in perchlorates, where our DFT code's match a calculation with all the electrons."}, "notes": ["Sites are numbered by element in the order of the structure's list, and are given only where an element's atoms differ by 0.05 e or more.", "A Bader charge is not an oxidation state: in a salt it's usually smaller, and in an alloy it also counts how the atoms share the space.", "Our own script averages the atoms' charges, and gives any maximum of the density on a bond between two like atoms of a non-metal or metalloid to those atoms.", "Electrons between the atoms, as in an electride, count as an atom's unless the density has a maximum there.", "The values leave out spin–orbit coupling."], "values": {"mean_charges_e": {"Ta": 1.51, "Ni": 0.11, "P": -0.81}, "charges_of_unlike_sites_e": {"P1": -0.94, "P2": -0.68}, "mean_basin_volumes_Å3": {"Ta": 12.5, "Ni": 10.5, "P": 15.8}}, "structure": {"cell": {"a": 5.401, "b": 3.327, "c": 12.148}, "sites": [["Ta", "4c", 0.0136, 0.25, 0.1702], ["Ni", "4c", 0.0207, 0.25, 0.414], ["P", "4c", 0.1397, 0.25, 0.6904], ["P", "4c", 0.1934, 0.25, 0.9642]], "relaxed_in": "r²SCAN", "starting_structure": "a calculated one from the Materials Project"}, "ground_state": {"method": "r²SCAN", "program": "our DFT code", "energy_above_hull_meV_per_atom": 8, "magnetic_order": "none"}, "run_times": {"this_property": ["Our DFT code, r²SCAN single point with Bader charges (16 atoms, 396 k-points): 18 s on 16 vCPUs (AMD EPYC)."]}}